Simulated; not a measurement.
{"formula": "PdAuSn2", "space_group": "P-3m1", "property": "Mössbauer parameters", "of": {"nucleus": "119Sn"}, "method": {"name": "r²SCAN", "program": "dft", "known_error": "In our tests its isomer shifts missed 27 measured ones by 0.12 mm/s on average, and its splittings were typically a quarter off, and too large for tin(II)."}, "notes": ["The parameters are for atoms at rest. Velocities are for the γ ray of 23.87 keV. The splitting has the sign of eQVzz, for the excited level's tabulated quadrupole moment Q of −132 mb (Stone, IAEA, INDC(NDS)-0833, 2021).", "The isomer shift is against CaSnO₃ or SnO₂, from the density at the nucleus by a straight line that is fitted to the measured shifts of 27 sites. How well it ranks similar crystals hasn't been tested.", "Spin–orbit coupling is left out, which can move the gradients at and beside Au and Sn. In our tests it moved some heavy elements' by next to nothing, and Bi's in Bi₂Se₃ by over half."], "values": {"sites": {"Sn": {"isomer_shift_mm_per_s": 2.06, "quadrupole_splitting_mm_per_s": -0.24, "Vzz_1e21_V_per_m2": 2.84, "asymmetry": 0, "Vzz_axis": "along c"}}}, "structure": {"cell": {"a": 4.179, "c": 5.637}, "sites": [["Pd", "1a", 0, 0, 0], ["Au", "1b", 0, 0, 0.5], ["Sn", "2d", "1/3", "2/3", 0.2349]], "relaxed_in": "r²SCAN", "starting_structure": "a calculated one from the Materials Project"}, "ground_state": {"method": "r²SCAN", "program": "dft", "energy_above_hull_meV_per_atom": 0, "magnetic_order": "none"}, "notes_on_the_results": {"notes": ["By Löwdin's projections, Sn's valence shell holds 1.57 s and 2.63 p electrons, of which the p orbital along the axis of Vzz holds 0.87 electrons, and the two across it 0.88 each on average. These counts move charge from anions to cations, so they compare only between sites with like neighbours, and to about 0.03 electron. In our tests an imbalance of under 0.2 electron followed the gradient poorly. In a few test crystals an s electron was worth about +3.6 mm/s of shift, and a p electron −0.4."]}, "run_times": {"this_property": ["r²SCAN single point with electric field gradients, 2 runs (4 atoms): 11 s (6,000 k-points) and 18 s (13,122 k-points) on 16 vCPUs (AMD EPYC).", "r²SCAN single point (4 atoms, 2,916 k-points): 26 s on 4 vCPUs (AMD EPYC).", "Together these used 9.5 vCPU-minutes."]}}